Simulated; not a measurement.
{"step": "CH2CH* → CH2C* + H*", "face": "CoSi(100)", "about": "Part of a network of reactions for the thermal atomic layer deposition of CoSi on itself. The slab was cut from the crystal at rev-vdW-DF2's lattice (a = 4.419 Å), and is 7.5 Å thick, with its lowest 50% of atoms held and Co and Si outermost. In rev-vdW-DF2 it had the lowest surface energy, by only 1 to 3%, of 29 endings of 6 low-index faces that aren't polar, each in its smallest cell, at chemical potentials midway between those of the film's equilibria with its two neighbouring solids. In rev-vdW-DF2's tests of this slab with Cl, CO and an adatom, a finer k-mesh than the energies' moved an energy of adsorption by up to 0.008 eV (0.5%), a wider cell (where the site was the same) by 0.005 eV (0.3%), and more held layers by 0.01 eV (0.7%), where the percentages are of those energies' mean size. The clean slab has no moment in rev-vdW-DF2, but r²SCAN+rVV10 has a magnetic state that is 20 meV an atom lower, which isn't used.", "method": "Plane-wave PAW DFT in our DFT code. rev-vdW-DF2 made the structures and vibrations, from starts that learned potentials proposed, and r²SCAN+rVV10, optB88-vdW and RPBE are single points on those structures. optB88-vdW is close kin to rev-vdW-DF2, so their agreement shows little, and RPBE has no dispersion, so it binds large fragments too weakly. A star marks what is adsorbed. Each fragment is alone in its cell on a clean face, where a film that grows is crowded and rough. Energies are electronic, with no zero-point energy unless they say so. The slab is Co48Si48, with its lowest 48 atoms held, in a cell of 1.17 nm² by 25 Å, with a dipole correction. Its k-mesh is 2×2 shifted for structures and 3×3 for energies, which are extrapolated from a Gaussian smearing of 0.2 eV. Each energy had a search for lower electronic states. rev-vdW-DF2's also tested for a magnet, and the other methods have spin only where it found one. Wavenumbers are with the slab held still, so by the reduced mass the stretch of a bond to one of its atoms is too low, by up to about half where that atom is much the lighter. Reactants and products are each at their lowest found, and apart, from runs that aren't among those timed here. Atoms count as bonded within 1.22 times the sum of their covalent radii plus 0.1 Å, and hollows of different stacking aren't told apart.", "search": "The learned potential PET-MAD began 18 scans and 40 guesses with the bonds half made, and refined the lowest, which it also tried at 24 other places. Another learned potential climbed from 32 copies of the lowest tops. DFT tried 4 of the lowest paths, and a lower one may exist. Moves between sites and conformers are taken to be faster than the step. One calculator jumped between all these structures, which is the likely cause of any warning on its trajectory's energy.", "known_errors": ["Against 15 barriers of small molecules on Ru, Rh, Ir and NiAl, derived from measurements (three are those of functionals that match molecular beams, one of them RPBE), the mean absolute error was 0.41 eV (46% of the mean size) in rev-vdW-DF2, 0.50 (55%) in r²SCAN+rVV10, 0.35 (39%) in optB88-vdW and 0.16 (18%) in RPBE. On average rev-vdW-DF2 put the 7 from the gas 0.56 eV (77%) too low, the 5 splittings on the surface 0.29 eV (31%) too low and the 3 recombinations 0.28 eV (22%) too high. In rev-vdW-DF2, 29 differences between them of over 0.2 eV (0.87 on average) were 58% off, and 86% had the right sign. So rev-vdW-DF2 missed our pass mark (0.2 eV and 25%, with differences under 50% off and 85% right in sign). RPBE met it. Trends between faces are barely tested. No measured case had a halogen, a precursor or a large ligand, or was on Mo or a silicide.", "A random 162 steps were searched again on PET-MAD alone, about three times as hard and from another seed. In rev-vdW-DF2 its top was over 0.1 eV lower (about 14% of a typical barrier) in 24, and that much higher in 11. Only 10 of the lower ones were converged saddles that lead to the products, and those were at most 0.5 eV lower.", "As a test of the program alone, VASP made r²SCAN+rVV10 single points on the same structures for 1099 steps of smaller fragments without spin. Its barriers differed from our DFT code's by a mean 0.004 eV (0.6% of their mean size), and by at most 0.03."], "outcome": "The top is a saddle that was converged on DFT's forces, with a negative curvature along its mode. DFT relaxations from its two sides gave the structures before and after it. Those could stop at 0.05 eV/Å, so either may be a shelf and no true minimum.", "top_above_the_reactants_eV": {"rev-vdW-DF2": 1.19, "r²SCAN+rVV10": 1.2, "optB88-vdW": 1.27, "RPBE": 1.38, "range": "0.19 eV, 15% of their mean size (0.08 eV without RPBE)"}, "reaction_energy_eV": {"rev-vdW-DF2": 0.77, "r²SCAN+rVV10": 0.78, "optB88-vdW": 0.82, "RPBE": 0.9, "range": "0.13 eV, 16% of their mean size (0.05 eV without RPBE)", "signs": "agree"}, "rates": {"about": "By transition-state theory, at kT/h over the highest in free energy of the top and the two sides, with no tunnelling, diffusion or count of equivalent paths. Where two fragments meet, a constant is per site, and is to be multiplied by both coverages. The adsorbate's atoms vibrate harmonically on a rigid slab, with imaginary modes and those under 50 cm⁻¹ raised to that, which understates the entropy of what is loosely bound.", "°C": [200, 300, 400], "forward": {"rev-vdW-DF2_zero_point_change_to_the_top_eV": -0.15, "rev-vdW-DF2_prefactor_over_the_top_at_300_°C_per_s": "8.2e+12", "log10_rate_constant_per_s": {"rev-vdW-DF2": [1.8, 3.8, 5.2], "r²SCAN+rVV10": [1.6, 3.7, 5.1], "optB88-vdW": [0.9, 3.1, 4.6], "RPBE": [-0.2, 2.1, 3.8], "range": [2.0, 1.7, 1.4], "range_without_RPBE": [0.9, 0.7, 0.6]}}, "backward": {"rev-vdW-DF2_zero_point_change_to_the_top_eV": -0.02, "rev-vdW-DF2_prefactor_over_the_top_at_300_°C_per_s": "8.1e+12", "log10_rate_constant_per_s": {"rev-vdW-DF2": [8.6, 9.4, 9.9], "r²SCAN+rVV10": [8.5, 9.3, 9.9], "optB88-vdW": [8.2, 9.1, 9.7], "RPBE": [8.0, 8.9, 9.5], "range": [0.6, 0.5, 0.4], "range_without_RPBE": [0.4, 0.3, 0.2]}}}, "in_rev-vdW-DF2": {"apart": {"CH2CH*": "C to 1 Co and 1 Si; C to 1 Co", "CH2C*": "C to 2 Co and 1 Si; C to 1 Co", "H*": "H to 1 Co and 1 Si"}, "along_the_path": {"before": {"eV_against_the_top_on_the_structures_mesh": -1.07, "parting_C1–H2_Å": 1.1, "bonded": "C to 1 Co and 1 Si; C to 1 Co"}, "top": {"eV_against_the_top_on_the_structures_mesh": 0.0, "parting_C1–H2_Å": 1.71, "bonded": "C to 2 Co and 1 Si; H to 1 Co; C to 1 Co"}, "after": {"eV_against_the_top_on_the_structures_mesh": -0.04, "parting_C1–H2_Å": 2.08, "bonded": "C to 2 Co and 1 Si; H to 1 Co and 1 Si; C to 1 Co"}}, "at_the_top": {"bonds_to_the_slab_Å": {"C1–Si(s)": [1.81], "C1–Co(s)": [1.94, 2.02], "H2–Co(s)": [1.52], "C3–Co(s)": [2.09]}, "own_bonds_Å": {"C1–C3": 1.4, "C3–H4": 1.1, "C3–H5": 1.09}, "bader_charge_e": -1.13, "bader_charges_e": {"C1": -1.01, "H2": -0.11, "C3": -0.1, "H4": 0.04, "H5": 0.04}, "work_function_eV": {"clean": 4.79, "with_it": 4.62}, "d_band_centre_of_the_bonded_atoms_when_clean_eV": -1.2, "largest_move_of_a_slab_atom_Å": 0.44, "wavenumbers_cm-1": "641i 200 265 369 500 534 601 688 878 1005 1309 1443 1813 2993 3072", "structure_Å": "C1 0.00 0.00 0.93; H2 0.61 1.59 0.81; C3 0.84 -0.55 1.90; H4 1.75 -0.03 2.23; H5 0.44 -1.27 2.62; Co(s) 0.32 1.23 -0.64; Si(s) -1.60 -0.20 0.11; Co(s) 1.07 -1.29 -0.04"}}, "run_times": ["a search for a fragment's poses with the learned potential PET-MAD (101 atoms): 298 s on 16 vCPUs (AMD EPYC).", "a search for a step's saddles with the learned potential PET-MAD (101 atoms): 1,600 s on 16 vCPUs (AMD EPYC).", "rev-vdW-DF2 search for a saddle and its ends in our DFT code, with the learned potential PET-MAD choosing the steps, 2 runs (101 atoms): 579 to 849 s each on 16 vCPUs (AMD EPYC).", "rev-vdW-DF2 relaxation of a slab in our DFT code (96 atoms): 26 s on 16 vCPUs (AMD EPYC).", "rev-vdW-DF2 single point on a slab in our DFT code, with a search for lower electronic states, 3 runs (96 to 101 atoms): 18 to 680 s each on 16 vCPUs (AMD EPYC).", "r²SCAN+rVV10 single point on a slab in our DFT code, with a search for lower electronic states, 2 runs (96 to 101 atoms): 173 to 265 s each on 16 vCPUs (AMD EPYC).", "optB88-vdW single point on a slab in our DFT code, with a search for lower electronic states, 2 runs (96 to 101 atoms): 42 to 84 s each on 16 vCPUs (AMD EPYC).", "RPBE single point on a slab in our DFT code, with a search for lower electronic states, 2 runs (96 to 101 atoms): 36 to 71 s each on 16 vCPUs (AMD EPYC).", "searches for saddles and their ends with a learned potential, and not DFT (101 atoms): 21 s on one shared H100.", "rev-vdW-DF2 force constants of an adsorbate by finite differences in our DFT code (101 atoms): 787 s on 16 vCPUs (AMD EPYC)."]}